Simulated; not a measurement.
{"formula": "BaGaAs", "space_group": "C2/m", "property": "electric field gradients and quadrupole couplings", "method": {"name": "r²SCAN+rVV10", "program": "dft", "known_error": "In our tests on 74 crystals, 83 quadrupole couplings of various elements lay typically 10% from the measured ones, and within 25% four times in five, though small ones can be far off."}, "notes": ["The gradients are for atoms at rest. Vzz is the tensor's principal value of largest size. A coupling is the size of eQVzz/h, for the isotope's tabulated quadrupole moment Q (Stone, IAEA, INDC(NDS)-0833, 2021)."], "caution": "Some of these results are doubtful; see the notes after them.", "values": {"sites": {"Ba": {"Vzz_1e21_V_per_m2": 3.25, "asymmetry": 0.54, "isotope": "137Ba", "quadrupole_coupling_size_MHz": 18.5, "highest_NQR_line_MHz": 9.7}, "Ga": {"Vzz_1e21_V_per_m2": -4.54, "asymmetry": 0.75, "isotope": "69Ga", "quadrupole_coupling_size_MHz": 18.8, "highest_NQR_line_MHz": 10.2}, "As": {"Vzz_1e21_V_per_m2": 9.56, "asymmetry": 0.76, "Vzz_axis": "along b", "isotope": "75As", "quadrupole_coupling_size_MHz": 71.9, "highest_NQR_line_MHz": 39.3}}}, "structure": {"cell": {"a": 12.659, "b": 4.096, "c": 8.894, "beta": 132.62}, "sites": [["Ba", "4i", 0.2142, 0, 0.2097], ["Ga", "4i", 0.0353, 0, 0.404], ["As", "4i", 0.4867, 0, 0.2082]], "relaxed_in": "r²SCAN+rVV10", "starting_structure": "a calculated one from the Open Quantum Materials Database"}, "ground_state": {"method": "r²SCAN+rVV10", "program": "dft", "energy_above_hull_meV_per_atom": 55, "magnetic_order": "none"}, "notes_on_the_results": {"notes": ["By Löwdin's projections, As's p orbital along the axis of Vzz holds 1.12 electrons, and the two across it 1.32 each on average. These counts move charge from anions to cations, so they compare only between sites with like neighbours, and to about 0.03 electron. In our tests an imbalance of under 0.2 electron followed the gradient poorly.", "At Ba and Ga, a coarser mesh of k-points may change the gradient by up to a quarter, or by 0.04 × 10²¹ V/m² where it is small."]}, "run_times": {"this_property": ["r²SCAN+rVV10 single point with electric field gradients, 2 runs (6 atoms): 12 s (1,120 k-points) and 22 s (2,430 k-points) on 16 vCPUs (AMD EPYC).", "r²SCAN+rVV10 single point (6 atoms, 576 k-points): 12 s on 16 vCPUs (AMD EPYC).", "Together these used 12 vCPU-minutes."]}}